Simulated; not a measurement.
{"title": "SiHCl₃(g) → SiHCl₂* + Cl*, at the two atoms of one dimer (bare Ge and bare B) on otherwise H-covered Ge(001)-2×1", "sort": "dissociative adsorption", "process": "epitaxy on Ge from the vapour, or its doping, pretreatment or contamination", "equation": "SiHCl₃(g) → SiHCl₂* + Cl*", "surface": "H-covered Ge(001)-2×1: rows of dimers, eight to a cell. Each dangling bond bears H, except at the reacting site. The site is the two atoms of one dimer (Ge and B), which are bare. What it costs to uncover a site isn't counted. In the equation, * marks a group on the surface.", "molecules": ["trichlorosilane"], "series": [{"series": "dissociative adsorption, as the site's atoms change (reaction: SiHCl₃(g) → SiHCl₂* + Cl*; crystal: Ge; face: (001)-2×1; cover of the other sites: H; site: the two atoms of one dimer)", "what_changes": "the site's atoms", "here": "at the two atoms of one dimer (bare Ge and bare B)"}, {"series": "dissociative adsorption, as the reaction changes (crystal: Ge; face: (001)-2×1; cover of the other sites: H; at the two atoms of one dimer (bare Ge and bare B))", "what_changes": "the reaction", "here": "SiHCl₃(g) → SiHCl₂* + Cl*"}], "method": {"slab": "The slab has 7 atomic layers, and was built at the bulk's r²SCAN+rVV10 lattice constants. Its lowest two layers are held, as is the underside's ending of H. The top's reconstruction and cover were chosen, and weren't tested against others. For this record DFT relaxed all but the 64 held atoms of the slab's 158 (BGe₁₁₁H₄₆), in a periodic cell of 16.00 by 16.00 Å at 90° (2.56 nm²) that is 27.5 Å high.", "dft": "Plane-wave PAW DFT in our DFT code, with a cutoff of 510 eV (around which the plane waves fade out), the single k-point (0.25, 0.25), Gaussian smearing of 0.02 eV and a dipole correction. Each gas is one molecule in a box, at the same cutoff. Structures were converged on r²SCAN+rVV10's own forces, to 0.03 eV/Å unless a doubt says otherwise, by our optimiser, in which a learned potential only chooses the next point. Each energy is then a single point with a search for lower electronic states, magnetic ones included. The values in HSE06-D3(BJ), rev-vdW-DF2 and RPBE are such single points on r²SCAN+rVV10's structures, and not those methods' own minima or saddles. RPBE has no dispersion term, so can put a state that dispersion binds, as it does a large adsorbed molecule, far too high.", "search": "Paths were searched with the potential PET-MAD (PET-MAD-S 1.6, learned from r²SCAN without spin), with D3(BJ) added. From 2 choices of reacting atoms it relaxed 100 poses with the bonds half made, tried to climb from 8 of them to saddles, and drove the bonds from 10 other starts, and found 10 paths, repeats included. The choices were of these sorts: SiHCl₂ goes to the Ge atom and Cl to the B atom; SiHCl₂ goes to the B atom and Cl to the Ge atom. 2 of the lowest paths were then tried in DFT. The record gives one that runs downhill from the gas if there is one, and otherwise the lowest, preferring those without side reactions. Each saddle has a negative curvature in DFT, and was followed down on both sides. A lower path, or another reaction altogether, may exist. Any barrier between the gas and the path's start wasn't searched for in DFT.", "clusters": "A value “on a cluster” is the slab's in HSE06-D3(BJ), plus the named method's less HSE06-D3(BJ)'s on H13BCl3Ge8Si, which is cut from each structure around the reacting atoms, with H on its 12 cut bonds. A gas is its own cluster. Those runs are our DFT code's, all-electron and scalar-relativistic, with the functionals in x2c-TZVPPall with added diffuse functions, and with no counterpoise correction. Whatever the cluster leaves out, such as most of a molecule's binding by dispersion, stays the hybrid's. As a test of the cut, the change from r²SCAN+rVV10 to HSE06-D3(BJ) in the barrier differs by 0.03 eV between cluster and slab, or 6% of that value.", "zero_point_terms": "They are harmonic, from the vibrations of 11 atoms at and around the reacting bonds, with all the others held. Each is for r²SCAN+rVV10's own states, and needn't suit a method whose value is between others.", "warnings": "The optimiser's points go through the program's interface for dynamics, which can warn of a trajectory's energy whenever the search jumps to an unrelated structure. A real change of electronic state at a given structure shows against its single point, and is then listed as a doubt."}, "known_errors": ["This sort of step missed our check against measurements. Against 3 measured activation energies of hydrides' and HCl's sticking on Si(001) and Ge(001), with zero-point terms added and the lowest of our mechanisms for each, r²SCAN+rVV10 was off by 0.33 eV on average (98% of their mean size), and too low in each. On the same structures the error was 0.26 eV (77%) in HSE06-D3(BJ), 0.21 eV (62%) in rev-vdW-DF2, 0.19 eV (57%) in RPBE. An apparent activation energy of sticking is only a rough measure of the saddle's energy from the gas.", "In 94 random steps of this kind, a second search with two to four times the tries found a path more than 0.1 eV lower, or one with no barrier, in 6, where barriers averaged 1.0 eV. Six slower ones hadn't ended, and neither search can find a mechanism that wasn't among its routes.", "On our structures, mostly of non-metals, VASP's single points repeated 133 of r²SCAN+rVV10's barriers to 0.008 eV on average (1% of their mean size), and 159 reaction energies to 0.012 eV (1%). A finer k-mesh moved such values by under 0.01 eV on average (under 1%), and by 0.17 eV at most.", "Energies are electronic ones, extrapolated to no smearing, with no zero-point, thermal or entropy terms and no spin–orbit coupling. They hold for this slab and coverage, and the slab's size wasn't varied for this case."], "doubts": ["Some of these results are doubtful; see the notes after them."], "reacting_bonds": {"site_and_mechanism": "SiHCl₂ goes to the Ge atom and Cl to the B atom", "bonds_to_form": ["Si159–Ge11", "Cl160–B12"], "bonds_to_break": ["Si159–Cl160"]}, "outcome": "One saddle was found on the path.", "values": [{"quantity": "barrier", "definition": "The energy of the saddle less that of the path's start.", "eV": {"r²SCAN+rVV10": 0.46, "HSE06-D3(BJ)": 0.43, "rev-vdW-DF2": 0.38, "RPBE": 0.4, "ωB97M-V on a cluster": 0.62}, "agreement": "The slab's 3 methods with dispersion span 0.08 eV, or 17% of r²SCAN+rVV10's value.", "zero_point_term_to_add_eV": {"r²SCAN+rVV10": -0.02}}, {"quantity": "saddle's energy from the gas", "definition": "The energy of the saddle less that of the reactants apart. It's negative where the saddle lies below the gas's level.", "eV": {"r²SCAN+rVV10": 0.08, "HSE06-D3(BJ)": -0.13, "rev-vdW-DF2": 0.03, "RPBE": 0.74, "ωB97M-V on a cluster": 0.1}, "agreement": "The slab's 3 methods with dispersion disagree on the sign, and span 0.21 eV. RPBE, without dispersion, has the same sign as r²SCAN+rVV10.", "zero_point_term_to_add_eV": {"r²SCAN+rVV10": -0.01}}, {"quantity": "reverse barrier", "definition": "The energy of the saddle less that of the path's end.", "eV": {"r²SCAN+rVV10": 1.37, "HSE06-D3(BJ)": 1.32, "rev-vdW-DF2": 1.42, "RPBE": 1.36, "ωB97M-V on a cluster": null}, "agreement": "The slab's 3 methods with dispersion span 0.10 eV, or 7% of r²SCAN+rVV10's value.", "zero_point_term_to_add_eV": {"r²SCAN+rVV10": -0.01}}, {"quantity": "largest rise", "definition": "Each method's own largest rise from one state to a later one, between the reactants and the products, among the states that it calculated. In r²SCAN+rVV10 it's from the path's start to the saddle.", "eV": {"r²SCAN+rVV10": 0.46, "HSE06-D3(BJ)": 0.43, "rev-vdW-DF2": 0.38, "RPBE": 0.74, "ωB97M-V on a cluster": 0.62}, "agreement": "The slab's 3 methods with dispersion span 0.08 eV, or 17% of r²SCAN+rVV10's value.", "zero_point_term_to_add_eV": {"r²SCAN+rVV10": -0.02}}, {"quantity": "adsorption energy", "definition": "The energy of the path's start less that of the reactants apart. It's negative where the gas binds, before it reacts. Only places near the reacting sites were searched.", "eV": {"r²SCAN+rVV10": -0.38, "HSE06-D3(BJ)": -0.56, "rev-vdW-DF2": -0.35, "RPBE": 0.34, "ωB97M-V on a cluster": -0.52}, "agreement": "The slab's 3 methods with dispersion agree on the sign, and span 0.21 eV, or 55% of r²SCAN+rVV10's value. RPBE, without dispersion, has the opposite sign to r²SCAN+rVV10.", "zero_point_term_to_add_eV": {"r²SCAN+rVV10": 0.01}}, {"quantity": "reaction energy", "definition": "The energy of the path's end less that of the reactants apart. It's negative where the step releases energy. The product is the minimum in which this path ends, and may not be the lowest.", "eV": {"r²SCAN+rVV10": -1.3, "HSE06-D3(BJ)": -1.45, "rev-vdW-DF2": -1.39, "RPBE": -0.62, "ωB97M-V on a cluster": null}, "agreement": "The slab's 3 methods with dispersion agree on the sign, and span 0.15 eV, or 12% of r²SCAN+rVV10's value. RPBE, without dispersion, has the same sign as r²SCAN+rVV10.", "zero_point_term_to_add_eV": {"r²SCAN+rVV10": 0.0}}, {"quantity": "reaction energy to the lowest product found", "definition": "The same equation's energy, to the lowest product of a separate search over sites and conformers, which a learned potential proposed and DFT relaxed. No path to that product was calculated. This case's series take this value. Its route or site, before it relaxed: SiHCl₂ goes to the B atom and Cl to the Ge atom. In it Ge11 is bonded to B12, Cl160, Ge23 and Ge27; B12 is bonded to Si159, Ge24, Ge28 and Ge11; Si159 is bonded to H163, B12, Cl161 and Cl162; Cl160 is bonded to Ge11.", "eV": {"r²SCAN+rVV10": -1.58, "HSE06-D3(BJ)": -1.76, "rev-vdW-DF2": -1.59, "RPBE": -0.69}, "agreement": "The slab's 3 methods with dispersion agree on the sign, and span 0.18 eV, or 11% of r²SCAN+rVV10's value. RPBE, without dispersion, has the same sign as r²SCAN+rVV10."}], "rate_constants": {"about": "log₁₀ of rates in s⁻¹ over one saddle at one site, by harmonic transition-state theory. Each takes its method's energies, and r²SCAN+rVV10's quantum vibrations of the atoms that the zero-point terms cover, with those under 50 cm⁻¹ raised to that. The spread is that of the methods with dispersion. It isn't the whole error, since tunnelling, other paths, anharmonic motion and the other atoms' entropy are left out. None is given where a barrier is too low for the theory, or from a molecule that the method binds by under 3kT. They haven't been checked against measurements, and aren't rates of growth or etching.", "tables": [{"of": "From the gas over the saddle. It's for a free site and an ideal gas at 1 Torr, and holds while adsorbed molecules mostly desorb again. None is given where they would mostly fill the site.", "rates": [{"celsius": 300, "log10_per_second": {"r²SCAN+rVV10": -0.5, "HSE06-D3(BJ)": 1.3, "rev-vdW-DF2": -0.1, "RPBE": -6.3, "ωB97M-V on a cluster": -0.7}, "spread_in_decades": 2.0}, {"celsius": 400, "log10_per_second": {"r²SCAN+rVV10": -0.3, "HSE06-D3(BJ)": 1.2, "rev-vdW-DF2": 0.0, "RPBE": -5.2, "ωB97M-V on a cluster": -0.5}, "spread_in_decades": 1.7}, {"celsius": 500, "log10_per_second": {"r²SCAN+rVV10": -0.1, "HSE06-D3(BJ)": 1.2, "rev-vdW-DF2": 0.2, "RPBE": -4.4, "ωB97M-V on a cluster": -0.3}, "spread_in_decades": 1.5}]}, {"of": "From the path's start over the saddle. The molecule can desorb instead, so this doesn't rank gases by how readily they react.", "rates": [{"celsius": 300, "log10_per_second": {"r²SCAN+rVV10": 7.6, "HSE06-D3(BJ)": 7.9, "rev-vdW-DF2": 8.3, "RPBE": null, "ωB97M-V on a cluster": 6.2}, "spread_in_decades": 2.1}, {"celsius": 400, "log10_per_second": {"r²SCAN+rVV10": 8.2, "HSE06-D3(BJ)": 8.4, "rev-vdW-DF2": 8.8, "RPBE": null, "ωB97M-V on a cluster": 7.0}, "spread_in_decades": 1.8}, {"celsius": 500, "log10_per_second": {"r²SCAN+rVV10": 8.6, "HSE06-D3(BJ)": 8.8, "rev-vdW-DF2": 9.2, "RPBE": null, "ωB97M-V on a cluster": 7.6}, "spread_in_decades": 1.6}]}, {"of": "Backwards from the path's end over the saddle.", "rates": [{"celsius": 300, "log10_per_second": {"r²SCAN+rVV10": 0.0, "HSE06-D3(BJ)": 0.5, "rev-vdW-DF2": -0.4, "RPBE": 0.2}, "spread_in_decades": 0.9}, {"celsius": 400, "log10_per_second": {"r²SCAN+rVV10": 1.8, "HSE06-D3(BJ)": 2.2, "rev-vdW-DF2": 1.4, "RPBE": 1.9}, "spread_in_decades": 0.8}, {"celsius": 500, "log10_per_second": {"r²SCAN+rVV10": 3.1, "HSE06-D3(BJ)": 3.5, "rev-vdW-DF2": 2.8, "RPBE": 3.2}, "spread_in_decades": 0.7}]}]}, "notes": ["HSE06-D3(BJ)'s values, and those on a cluster that build on them, are less sure, since the program warned of the path's end (gap may close).", "In HSE06-D3(BJ) the atoms' moments differ much from r²SCAN+rVV10's in the path's end.", "ωB97M-V on a cluster gave no energy for the path's end. A closed shell or a doublet on the cluster can't stand for the slab's spin."], "states": {"about": "All of these are r²SCAN+rVV10's, unless a key names another method. An atom's number is its place in the cell, and a bonded neighbour is any atom within about 1.3 times the sum of the covalent radii, which at a saddle can be a mere contact. Energies count from the surface before the step, with any arriving gas far away. An imaginary wavenumber is from DFT's curvature along a direction that the optimiser's model gave, so its size is a lower limit. Stiff vibrations are the harmonic ones above 1300 cm⁻¹, of the atoms around the reacting bonds alone. Bader's charges are left out where their basins were doubtful, and on a slab with covalent bonds between like atoms, where their signs can mislead. Löwdin's are on another scale, and are too positive by the electrons that their orbitals miss, as their mean shows. Atoms' moments are Hirshfeld's. A slab's gap and edges are those of the whole thin slab at its k-points, surface states and underside included, so they aren't the material's own. Those points omit Γ, so they can overstate even the slab's gap, and serve only to compare states. Where a molecule has no bound empty level, its LUMO is a state of its box. The dipole is the whole cell's, and is positive where its positive end is on top.", "in_order": [{"state": "the surface before the step", "is": "a minimum", "bonded_neighbours_Å": {"Ge11": "B12 2.07, Ge23 2.45, Ge27 2.45", "B12": "Ge28 2.07, Ge24 2.07, Ge11 2.07"}, "loewdin_charges_e": {"Ge11": 0.18, "B12": -0.38, "mean of all atoms": 0.03}, "moments_muB": {"cell": 1.0, "Ge11": 0.44, "B12": 0.14}, "gap_eV": {"r²SCAN+rVV10": 0.7, "HSE06-D3(BJ)": 0.99}, "band_edges_from_the_vacuum_eV": {"r²SCAN+rVV10": {"highest_filled": -4.89, "lowest_empty": -4.19}, "HSE06-D3(BJ)": {"highest_filled": -5.01, "lowest_empty": -4.02}}, "dipole_e_Å": 0.2}, {"state": "the arriving gas", "is": "a molecule of SiHCl₃", "lengths_Å": {"Si159–Cl160": 2.03}, "stiff_vibrations_per_cm": [2303], "bonded_neighbours_Å": {"Si159": "H163 1.47, Cl162 2.03, Cl160 2.03, Cl161 2.03", "Cl160": "Si159 2.03"}, "loewdin_charges_e": {"Si159": 1.09, "Cl160": -0.22, "mean of all atoms": 0.07}, "homo_lumo_gap_eV": {"r²SCAN+rVV10": 7.45, "HSE06-D3(BJ)": 8.21}}, {"state": "the path's start", "is": "a minimum", "energy_eV": -0.38, "lengths_Å": {"Si159–Ge11": 4.8, "Cl160–B12": 4.38, "Si159–Cl160": 2.03}, "stiff_vibrations_per_cm": [2273], "bonded_neighbours_Å": {"Ge11": "B12 2.07, Ge23 2.45, Ge27 2.45", "B12": "Ge28 2.07, Ge24 2.07, Ge11 2.07", "Si159": "H163 1.47, Cl161 2.03, Cl160 2.03, Cl162 2.03", "Cl160": "Si159 2.03"}, "loewdin_charges_e": {"Ge11": 0.16, "B12": -0.39, "Si159": 1.07, "Cl160": -0.2, "mean of all atoms": 0.03}, "moments_muB": {"cell": 1.0, "Ge11": 0.44, "B12": 0.12}, "gap_eV": {"r²SCAN+rVV10": 0.69, "HSE06-D3(BJ)": 0.98}, "dipole_e_Å": 0.18}, {"state": "the saddle", "is": "a saddle", "energy_eV": 0.08, "lengths_Å": {"Si159–Ge11": 2.79, "Cl160–B12": 1.97, "Si159–Cl160": 2.28}, "angles_deg": {"Cl160–Si159–Ge11": 76, "Si159–Cl160–B12": 102}, "imaginary_wavenumber_per_cm": 28, "stiff_vibrations_per_cm": [2217], "bonded_neighbours_Å": {"Ge11": "B12 2.17, Ge27 2.45, Ge23 2.45, Si159 2.79", "B12": "Cl160 1.97, Ge28 2.12, Ge24 2.12, Ge11 2.17", "Si159": "H163 1.48, Cl162 2.07, Cl161 2.07, Cl160 2.28, Ge11 2.79", "Cl160": "B12 1.97, Si159 2.28"}, "loewdin_charges_e": {"Ge11": 0.15, "B12": -0.43, "Si159": 0.9, "Cl160": 0.06, "mean of all atoms": 0.03}, "moments_muB": {"cell": 1.0, "Ge11": 0.25, "Si159": 0.18, "Cl162": 0.11}, "gap_eV": {"r²SCAN+rVV10": 0.52, "HSE06-D3(BJ)": 0.81}, "dipole_e_Å": 0.06}, {"state": "the path's end", "is": "a minimum", "energy_eV": -1.3, "lengths_Å": {"Si159–Ge11": 2.37, "Cl160–B12": 1.84, "Si159–Cl160": 3.62}, "stiff_vibrations_per_cm": [2225], "bonded_neighbours_Å": {"Ge11": "B12 2.19, Si159 2.37, Ge23 2.47, Ge27 2.47", "B12": "Cl160 1.84, Ge28 2.13, Ge24 2.13, Ge11 2.19", "Si159": "H163 1.48, Cl161 2.06, Cl162 2.07, Ge11 2.37", "Cl160": "B12 1.84"}, "loewdin_charges_e": {"Ge11": 0.07, "B12": -0.38, "Si159": 0.81, "Cl160": -0.11, "mean of all atoms": 0.03}, "gap_eV": {"r²SCAN+rVV10": 0.02, "HSE06-D3(BJ)": 0.12}, "dipole_e_Å": -0.33}]}, "structures": {"about": "Positions in Å of the reacting groups and the atoms that hold them, with the vacuum along +z. The slab is periodic in its plane, so two bonded atoms may be printed a cell apart. The minima and saddles are r²SCAN+rVV10's.", "the path's start": "Ge11 9.06 8.00 15.08; B12 11.10 8.00 14.69; Ge23 8.11 6.00 14.06; Ge24 11.86 6.16 14.12; Ge27 8.11 10.01 14.06; Ge28 11.86 9.84 14.12; Si159 12.84 7.75 18.02; Cl160 13.99 6.17 17.44; Cl161 12.66 7.74 20.04; Cl162 13.73 9.49 17.44; H163 11.52 7.65 17.40", "the saddle": "Ge11 9.08 7.99 15.07; B12 11.24 8.01 15.00; Ge23 8.11 5.98 14.05; Ge24 11.85 6.19 14.11; Ge27 8.12 10.00 14.05; Ge28 11.85 9.82 14.09; Si159 9.52 7.59 17.79; Cl160 11.59 8.05 16.94; Cl161 10.30 7.55 19.70; Cl162 7.91 8.84 18.06; H163 9.21 6.17 17.51", "the path's end": "Ge11 9.12 7.99 15.24; B12 11.31 8.00 15.13; Ge23 8.17 6.04 14.05; Ge24 11.82 6.21 14.09; Ge27 8.16 9.96 14.10; Ge28 11.82 9.79 14.10; Si159 8.41 7.79 17.49; Cl160 11.97 7.99 16.85; Cl161 8.74 9.51 18.57; Cl162 6.38 7.39 17.49; H163 9.05 6.68 18.24"}, "notes_on_the_results": {"doubts": ["The program warned of the lowest product in HSE06-D3(BJ) (gap may close).", "In the path's end the total moment doesn't fit the number of electrons, since levels are partly filled. That is no true spin state of one reacting site.", "In the lowest product the total moment doesn't fit the number of electrons, since levels are partly filled. That is no true spin state of one reacting site."]}, "run_times": ["relaxations with the learned potential PET-MAD and D3(BJ) (158 atoms): 46 s on 8 vCPUs (Intel Xeon).", "search for the step's paths with the learned potential PET-MAD and D3(BJ) (163 atoms): 1,553 s on 16 vCPUs (Intel Xeon).", "r²SCAN+rVV10 relaxation in our DFT code, with the learned potential PET-MAD choosing the steps, 5 runs (158 to 163 atoms): 943 to 2,340 s each on 16 vCPUs (AMD EPYC, Intel Xeon).", "r²SCAN+rVV10 single point in our DFT code, with a search for lower electronic states, 8 runs (158 to 163 atoms): 575 to 1,064 s each on 16 vCPUs (AMD EPYC, Intel Xeon).", "r²SCAN+rVV10 relaxation of a molecule in our DFT code, with the learned potential PET-MAD choosing the steps (5 atoms): 15 s on 8 vCPUs (AMD EPYC).", "r²SCAN+rVV10 single point of a molecule in our DFT code, with a search for lower electronic states (5 atoms): 18 s on 8 vCPUs (AMD EPYC).", "r²SCAN+rVV10 search for saddles and their ends in our DFT code, with the learned potential PET-MAD choosing the steps (163 atoms): 7,148 s on 16 vCPUs (AMD EPYC).", "rev-vdW-DF2 single point of a molecule in our DFT code, with a search for lower electronic states (5 atoms): 12 s on 8 vCPUs (AMD EPYC).", "RPBE single point of a molecule in our DFT code, with a search for lower electronic states (5 atoms): 7 s on 8 vCPUs (AMD EPYC).", "HSE06-D3(BJ) single point of a molecule in our DFT code, with a search for lower electronic states (5 atoms): 16 s on 8 vCPUs (AMD EPYC).", "rev-vdW-DF2 single point in our DFT code, with a search for lower electronic states, 2 runs (158 to 163 atoms): 222 to 467 s each on 16 vCPUs (AMD EPYC).", "RPBE single point in our DFT code, with a search for lower electronic states, 2 runs (158 to 163 atoms): 360 to 632 s each on 16 vCPUs (AMD EPYC, Intel Xeon).", "HSE06-D3(BJ) single point in our DFT code, with a search for lower electronic states, 2 runs (158 to 163 atoms): 43 to 44 s each on one H100.", "rev-vdW-DF2 single points on 3 structures in our DFT code, with a search for lower electronic states (163 atoms): 1,311 s on 16 vCPUs (AMD EPYC).", "RPBE single points on 3 structures in our DFT code, with a search for lower electronic states (163 atoms): 1,111 s on 16 vCPUs (AMD EPYC).", "HSE06-D3(BJ) single points on 3 structures in our DFT code, with a search for lower electronic states (163 atoms): 136 s on one H100.", "r²SCAN+rVV10 force constants by finite differences in our DFT code, 4 runs (158 to 163 atoms): 2,627 to 9,042 s each on 16 vCPUs (AMD EPYC, Intel Xeon).", "r²SCAN+rVV10 force constants by finite differences in our DFT code (5 atoms): 65 s on 8 vCPUs (AMD EPYC).", "search for the lowest product with the learned potential PET-MAD and D3(BJ) (163 atoms): 313 s on 16 vCPUs (Intel Xeon).", "single points of a molecule or a capped cluster in HSE06-D3(BJ), ωB97M-V, r²SCAN+rVV10, in a triple-zeta basis, in our DFT code, 2 runs (5 to 21 atoms): 5 to 74 s each on 8 vCPUs (AMD EPYC).", "single points of a molecule or a capped cluster in HSE06-D3(BJ), ωB97M-V, r²SCAN+rVV10, in a triple-zeta basis, in our DFT code, 2 runs (26 atoms): 66 to 110 s each on 16 vCPUs (AMD EPYC)."]}